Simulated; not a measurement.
{"formula": "NaScS2", "space_group": "R-3m", "property": "electronic permittivity and Born charges", "method": {"name": "HSE06 perturbation theory, with the ions held, on the structure from r²SCAN", "program": "dft", "known_error": "In our tests of HSE06 on 19 crystals without moments, the electronic permittivity was typically 2% from the measured one, and at worst 35% too low."}, "notes": ["The indices and the reflectance, at normal incidence, hold well below the gap and above the vibrations, and the polarisability is by Clausius and Mossotti's relation. A single permittivity is a mean over directions, and the single index and the reflectance follow from the mean electronic permittivity. The principal indices are listed lowest first, and the birefringence is their spread.", "Tensors have x along a and y in the plane of a and b, and a Born tensor is that of the atom at its site's listed position, with a row for each direction of the field.", "The structure's stability wasn't tested in HSE06.", "The remaining notes are on the crystal's structure and ground state.", "The gap in r²SCAN is typically 20 to 30% too narrow, by our tests."], "caution": "Some of these results are doubtful; see the notes after them.", "values": {"electronic_permittivity": 5.13, "refractive_index": 2.27, "principal_refractive_indices": [2.033, 2.373, 2.373], "birefringence": 0.34, "reflectance_below_the_gap": 0.15, "electronic_polarisability_Å3_per_formula_unit": 11.1, "electronic_permittivity_tensor": [[5.63, 0, 0], [0, 5.63, 0], [0, 0, 4.13]], "born_charges_e": [{"site": "Na", "mean": 1.26, "tensor": [[1.05, 0, 0], [0, 1.05, 0], [0, 0, 1.69]]}, {"site": "Sc", "mean": 3.37, "tensor": [[4.2, 0, 0], [0, 4.2, 0], [0, 0, 1.72]]}, {"site": "S", "mean": -2.32, "tensor": [[-2.62, 0, 0], [0, -2.62, 0], [0, 0, -1.71]]}]}, "structure": {"cell": {"a": 3.76, "c": 19.697}, "sites": [["Na", "3a", 0, 0, 0], ["Sc", "3b", 0, 0, 0.5], ["S", "6c", 0, 0, 0.2391]], "relaxed_in": "r²SCAN", "starting_structure": "a calculated one from the Materials Project"}, "ground_state": {"method": "r²SCAN", "program": "dft", "energy_above_hull_meV_per_atom": 0, "magnetic_order": "none"}, "notes_on_the_results": {"notes": ["Those differ slightly, which adds to the error of any difference between the runs, and can by itself fail a check.", "The field's first k-mesh was too coarse, so HSE06's response is from a finer one."]}, "run_times": {"this_property": ["HSE06 single point (4 atoms, 64 k-points): 7 s on 16 vCPUs (AMD EPYC).", "HSE06 DFPT permittivity and Born charges with their ground state (4 atoms, 64 k-points): 85 s on 16 vCPUs (AMD EPYC).", "HSE06 DFPT permittivity and Born charges with their ground state (4 atoms, 256 k-points, further k-points of its own for the field's response): 29 s on 16 vCPUs (AMD EPYC).", "Together these used 32 vCPU-minutes."]}}